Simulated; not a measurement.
{"formula": "Ra2VSi2O8", "space_group": "P4bm", "property": "electric field gradients and quadrupole couplings", "method": {"name": "r²SCAN+U (U = 1 eV on V)", "program": "dft", "known_error": "In our tests on 74 crystals, none a known magnet or with a U, 83 quadrupole couplings lay typically 10% from the measured ones, but small ones can be far off, and in four salts with nearly degenerate d orbitals Fe's Mössbauer splittings were mostly 1.6 to 3 times too large."}, "notes": ["The gradients are for atoms at rest. Vzz is the tensor's principal value of largest size. A coupling is the size of eQVzz/h, for the isotope's tabulated quadrupole moment Q (Stone, IAEA, INDC(NDS)-0833, 2021). A site's number counts its element's sites in the structure's order.", "We haven't compared a gradient at Ra with measurement, so the known error doesn't cover it.", "The gradients are those of the magnetic state, whose order, uneven filling of the orbitals or slight distortion can give a site a gradient or an asymmetry that the structure's symmetry forbids. Where it makes a site's atoms differ, the largest is given. An NQR line leaves out the hyperfine field of that order, which would split it.", "The values leave out spin–orbit coupling.", "The remaining notes are on the crystal's structure and ground state.", "Nearly all the compounds of Ra from which the hull is built are copies of like elements' compounds, so a missing competing phase is likelier than usual.", "r²SCAN+U can choose the wrong magnetic order, or give one to a crystal that really has none.", "A U can give moments to a compound with one d electron that really has none, as it does the metal SrVO₃, and VO₂, whose ions really pair."], "caution": "Some of these results are doubtful; see the notes after them.", "values": {"sites": {"Ra": {"Vzz_1e21_V_per_m2": -31.7, "asymmetry": 0.09}, "V": {"Vzz_1e21_V_per_m2": 10.4, "asymmetry": 0.0, "Vzz_axis": "along c (towards a neighbouring O)", "isotope": "51V", "quadrupole_coupling_size_MHz": 13.1, "highest_NQR_line_MHz": 2.81}, "Si": {"Vzz_1e21_V_per_m2": 2.91, "asymmetry": 0.88}, "O1": {"Vzz_1e21_V_per_m2": -0.51, "asymmetry": 0.0, "isotope": "17O", "quadrupole_coupling_size_MHz": 0.317, "highest_NQR_line_MHz": 0.095}, "O2": {"Vzz_1e21_V_per_m2": 7.41, "asymmetry": 0.27, "isotope": "17O", "quadrupole_coupling_size_MHz": 4.59, "highest_NQR_line_MHz": 1.36}, "O3": {"Vzz_1e21_V_per_m2": 4.33, "asymmetry": 0.13, "isotope": "17O", "quadrupole_coupling_size_MHz": 2.68, "highest_NQR_line_MHz": 0.801}, "O4": {"Vzz_1e21_V_per_m2": 6.08, "asymmetry": 0.79, "isotope": "17O", "quadrupole_coupling_size_MHz": 3.76, "highest_NQR_line_MHz": 1.03}}}, "structure": {"cell": {"a": 8.566, "c": 5.381}, "sites": [["Ra", "4c", 0.1719, 0.6719, 0], ["V", "2a", 0, 0, 0.466], ["Si", "4c", 0.3709, 0.8709, 0.4819], ["O", "2a", 0, 0, 0.7684], ["O", "2b", 0.5, 0, 0.3735], ["O", "4c", 0.372, 0.872, 0.7781], ["O", "8d", 0.0766, 0.2062, 0.3555]], "relaxed_in": "r²SCAN+U (U = 1 eV on V)", "starting_structure": "a guess, made by putting other elements into another crystal's structure, with its cell estimated from like compounds, by learned potentials and a fit to DFT's volumes"}, "ground_state": {"method": "r²SCAN+U", "program": "dft", "energy_above_hull_meV_per_atom": 0, "magnetic_order": "antiferromagnetic", "kind_of_order_is_decided_in_this_method": false}, "notes_on_the_results": {"notes": ["By Löwdin's projections, V's d orbitals hold 3.19 electrons, and dxy + dx²−y² − (dxz + dyz)/2 − dz² is +0.42, with z along the axis of Vzz. These counts move charge from anions to cations, so they compare only between sites with like neighbours, and to about 0.03 electron. A positive imbalance makes Vzz more positive, but uneven p orbitals, which aren't counted, often outweigh it.", "Where the asymmetry is near 1, Vzz's sign and axis say little.", "The remaining notes are on the crystal's structure and ground state.", "The magnetic order is undecided, since the lowest states are too close to rank with confidence.", "The gap depends on the order: in r²SCAN+U and on the same k-points, another state, with a net moment of 1.0 μB per formula unit, has a gap that is 0.11 eV narrower.", "The electrons with a U may settle in several states, and this is the lowest that a search found in this cell."]}, "run_times": {"this_property": ["r²SCAN+U single point with electric field gradients (26 atoms, 90 k-points, spin-polarised): 33 s on 16 vCPUs (Intel Xeon).", "r²SCAN+U single point (26 atoms, 90 k-points, spin-polarised): 55 s on 16 vCPUs (Intel Xeon).", "Together these used 23 vCPU-minutes."]}}